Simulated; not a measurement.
{"formula": "CsKTl2F4", "space_group": "P2/m", "property": "effective masses", "method": {"name": "r²SCAN without spin–orbit coupling or phonons, as the bare bands' conductivity masses, averaged over each edge's carriers at 300 K", "program": "The DFT code and BoltzTraP2 26.3.1", "known_error": "Without spin–orbit coupling, masses in compounds of Tl, Pb, Bi, Po or At can be far off, and in our tests on two lead chalcogenides were about four times the measured ones or more."}, "notes": ["A carrier's mass is the harmonic mean over directions.", "The distance to the next band is the least at one k-point, among the states within 0.1 eV of the edge.", "Spin–orbit coupling on its heavy atoms can change the masses markedly.", "Coordinates of k are in the reciprocal axes of the conventional cell.", "The remaining notes are on the crystal's structure and ground state.", "Without spin–orbit coupling, the gap in r²SCAN of a halide of Tl or Pb is typically about 10% too narrow.", "With spin–orbit coupling a gap in r²SCAN is usually too narrow, so it needn't be nearer the real one than the gap without."], "values": {"electron_mass_mₑ": 0.63, "electron_masses_by_direction_mₑ": {"along b": 0.39, "at 16° from a": 0.65, "at 16° from the normal to the ab plane": 1.5}, "electron_density_of_states_mass_mₑ": 0.71, "effective_density_of_conduction_states_at_300_K_per_cm3": 1.5e+19, "conduction_bottom_at": "zone-boundary point k = (0.5, 0.5, 0)", "distance_to_the_next_conduction_band_eV": 0.63, "hole_mass_mₑ": 2.9, "hole_masses_by_direction_mₑ": {"along b": 1.7, "along [10−1]": 2.9, "at 2° from [101]": 9.3}, "hole_density_of_states_mass_mₑ": 4.2, "effective_density_of_valence_states_at_300_K_per_cm3": 2.2e+20, "valence_top_at": "zone-boundary point k = (0, 0.5, 0.5)", "distance_to_the_next_valence_band_eV": 0.77}, "structure": {"cell": {"a": 6.884, "b": 3.971, "c": 6.93, "beta": 109.28}, "sites": [["Cs", "1a", 0, 0, 0], ["K", "1e", 0.5, 0.5, 0], ["Tl", "1f", 0, 0.5, 0.5], ["Tl", "1g", 0.5, 0, 0.5], ["F", "2m", 0.2648, 0, 0.7533], ["F", "2n", 0.2689, 0.5, 0.2565]], "relaxed_in": "r²SCAN", "starting_structure": "a calculated one from the Alexandria database"}, "ground_state": {"method": "r²SCAN", "program": "dft", "energy_above_hull_meV_per_atom": 55, "magnetic_order": "none"}, "notes_on_the_results": {"notes": ["The valence band comes within 0.02 eV of its top at the zone-boundary point k = (0.5, 0.5, 0) too."]}, "run_times": {"this_property": ["r²SCAN single point with band energies (8 atoms, 54 k-points, bands at 91 k-points): 18 s on 4 vCPUs (Intel Xeon).", "r²SCAN single point with band energies, 4 runs (8 atoms, 54 k-points): from 7 s (bands at 320 k-points) to 13 s (bands at 272 k-points) on 16 vCPUs (Intel Xeon), summing to 37 s.", "BoltzTraP2, band interpolation and Boltzmann transport (8 atoms, 3 bands, 585 irreducible k-points): 5 s on 4 vCPUs (AMD EPYC).", "Together these used 11 vCPU-minutes."]}}